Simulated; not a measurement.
{"formula": "K2SrV4O12", "space_group": "P4/nbm", "property": "effective masses", "method": {"name": "r²SCAN without spin–orbit coupling or phonons, as the bare bands' conductivity masses, averaged over each edge's carriers at 300 K", "program": "The DFT code and BoltzTraP2 26.3.1"}, "notes": ["A carrier's mass is the harmonic mean over directions.", "The distance to the next band is the least at one k-point, among the states within 0.1 eV of the edge.", "A density-of-states mass gives the effective density of states at 300 K, and can lie under the conductivity mass where a band isn't parabolic.", "Values are capped at 50 mₑ. A heavier mass is only rough, and the interpolation's noise can make it far too light.", "The remaining notes are on the crystal's structure and ground state.", "In a chromate or an alkali metal's vanadate, the gap in r²SCAN can be too wide, as four were by 15 to 23% in our tests."], "caution": "Some of these results are doubtful; see the notes after them.", "structure": {"origin_choice": 2, "cell": {"a": 10.898, "c": 5.343}, "sites": [["K", "4e", 0, 0, 0], ["Sr", "2a", 0.25, 0.25, 0], ["V", "8l", 0.5301, 0.25, 0.5], ["O", "8m", 0.1259, 0.8741, 0.3958], ["O", "16n", 0.0552, 0.2046, 0.2641]], "relaxed_in": "r²SCAN", "starting_structure": "a measured one from the Crystallography Open Database"}, "values": {"electron_mass_mₑ": 13, "electron_masses_by_direction_mₑ": {"in the ab plane": 9.0, "along c": "over 50"}, "electron_density_of_states_mass_mₑ": 8.1, "effective_density_of_conduction_states_at_300_K_per_cm3": 5.8e+20, "conduction_bottom_at": "Γ", "distance_to_the_next_conduction_band_eV": 0.0, "hole_mass_mₑ": 11, "hole_masses_by_direction_mₑ": {"in the ab plane": 23, "along c": 5.1}, "hole_density_of_states_mass_mₑ": 11, "effective_density_of_valence_states_at_300_K_per_cm3": 8.8e+20, "valence_top_at": "Γ", "distance_to_the_next_valence_band_eV": 0.0}, "ground_state": {"method": "r²SCAN", "program": "dft", "energy_above_hull_meV_per_atom": 0, "magnetic_order": "none"}, "notes_on_the_results": {"notes": ["Electrons, whose edge lies at Γ: 8.97 mₑ in the ab plane and 75 along c, with a harmonic mean of 12.7. Their density-of-states mass, with all bands and valleys, is 8.15 mₑ. At the edge's own wavevector, the next band lies 0.08 eV higher. Among the states within 0.1 eV of the edge, that vertical distance falls to zero."], "on_the_method": {"known_error": "We have no test on bands as narrow as its electrons' and holes', whose masses depend strongly on the functional, and whose real carriers often hop as small polarons."}}, "run_times": {"this_property": ["r²SCAN single point with band energies, 5 runs (38 atoms, 24 k-points): from 14 s (bands at 18 k-points) to 84 s (bands at 320 k-points) on 16 vCPUs (AMD EPYC), summing to 3.8 min.", "BoltzTraP2, band interpolation and Boltzmann transport (38 atoms, 20 bands, 101 irreducible k-points): 5 s on 4 vCPUs (AMD EPYC).", "Together these used 61 vCPU-minutes."]}}